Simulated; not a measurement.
{"formula": "BiScO3", "space_group": "R3c", "property": "surface energy and band edges", "of": {"face": "(0 1 -1 2)", "terminations": ["O, with Bi at 0.35 Å beneath it as cut", "O, with Sc at 0.10 Å beneath it as cut"]}, "method": {"name": "r²SCAN on a slab", "program": "dft"}, "notes": ["Those differ slightly, which adds to the error of any difference between the runs, and can by itself fail a check.", "The cut breaks 5.9 Bi–O (2.56 Å) and 5.9 Sc–O (2.05 Å) bonds per nm², for the two new faces together.", "The slab's two sides differ, so its energy and stress are their means, and any pair of numbers is in the order of the terminations.", "The slab is bare and stoichiometric. A learned potential (PET-OMat) chose its cut.", "The values leave out spin–orbit coupling.", "The remaining notes are on the crystal's structure and ground state.", "With spin–orbit coupling a gap in r²SCAN is usually too narrow, so it needn't be nearer the real one than the gap without."], "caution": "Some of these results are doubtful; see the notes after them.", "structure": {"cell": {"a": 5.756, "c": 14.423}, "sites": [["Bi", "6a", 0, 0, 0], ["Sc", "6a", 0, 0, 0.2148], ["O", "18b", 0.1013, 0.359, 0.2772]], "relaxed_in": "r²SCAN", "starting_structure": "a calculated one from the Materials Project", "slab": {"atoms": 50, "thickness_A": 20.5, "surface_cell": {"a": 5.76, "b": 5.84, "gamma": 90.0}}}, "values": {"mean_surface_energy_J_per_m2": null, "ionisation_energy_eV": null, "electron_affinity_eV": null}, "ground_state": {"method": "r²SCAN", "program": "dft", "energy_above_hull_meV_per_atom": 27, "magnetic_order": "none"}, "notes_on_the_results": {"notes": ["As cut, the slab has an electric field inside, from a polar cut or from charge that passes between its sides, and it wasn't relaxed. Another termination of this face needn't have one. Such a field tilts a slab's levels, and makes its energy depend on its thickness. So its figures are unreliable, and none is given as a value.", "The remaining notes are on the crystal's structure and ground state.", "Without spin–orbit coupling, a wide gap in r²SCAN of an oxide of Bi is typically within about 10% of the measured edge of absorption."], "on_the_method": {"known_error": "None applies, since it gives no value."}}, "run_times": {"this_property": ["The learned potential PET-OMat, first guess at the structure, which DFT may not use (10 atoms): 10 s on 4 vCPUs (AMD EPYC).", "The learned potential PET-OMat, screening and relaxations of candidate slabs, 5 runs (at most 128 atoms): from 58 s (1 face) to 7.4 min (14 faces) on 16 vCPUs (AMD EPYC), summing to 14 min.", "r²SCAN single point (50 atoms, 16 k-points, cell with vacuum): 97 s on 16 vCPUs (AMD EPYC).", "r²SCAN single point, 5 runs: from 9 s (10 atoms, 96 k-points) to 56 s (40 atoms, 12 k-points, cell with vacuum) on 4 vCPUs, summing to 1.9 min.", "r²SCAN single point (70 atoms, 8 k-points, cell with vacuum): 46 s on 16 vCPUs (Intel Xeon).", "r²SCAN single point, 13 runs: from 17 s (40 atoms, 12 k-points, cell with vacuum) to 4.4 min (80 atoms, 60 k-points, cell with vacuum) on 16 vCPUs (AMD EPYC), summing to 14 min.", "r²SCAN single point, 2 runs: 10 s (10 atoms, 80 k-points) and 23 s (40 atoms, 6 k-points, cell with vacuum) on 4 vCPUs (AMD EPYC).", "r²SCAN relaxation in a fixed cell (40 atoms, 6 k-points, cell with vacuum, 10 steps): 3.4 min on 4 vCPUs (Intel Xeon Platinum 8259CL).", "r²SCAN relaxation in a fixed cell (70 atoms, 6 k-points, cell with vacuum, 7 steps): 50 s on 16 vCPUs (AMD EPYC).", "r²SCAN relaxation in a fixed cell, 3 runs (6 k-points, cell with vacuum): from 19 s (40 atoms, 7 steps) to 2.4 min (110 atoms, 8 steps) on 16 vCPUs (AMD EPYC), summing to 3.2 min.", "r²SCAN single point with band energies, 2 runs (cell with vacuum): 1.7 min (60 atoms, 12 k-points, bands at 29 k-points) and 3.1 min (110 atoms, 8 k-points, bands at 18 k-points) on 16 vCPUs (AMD EPYC).", "r²SCAN single point with band energies, 2 runs (10 atoms, bands at 1 k-point): 6 s (50 k-points) and 6 s (4×4×4 k-mesh) on 4 vCPUs (AMD EPYC).", "HSE06 single point with band energies (10 atoms, 50 k-points, bands at 4 k-points): 17 s on 16 vCPUs (AMD EPYC).", "HSE06 single point, 2 runs (cell with vacuum): 63 s (40 atoms, 6 k-points) and 1.9 min (70 atoms, 3 k-points) on 16 vCPUs (AMD EPYC).", "Together these used 12 vCPU-hours.", "These runs were for 6 cuts of its faces together."]}}